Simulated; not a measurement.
{"formula": "CuScTiS4", "space_group": "Imma", "property": "band gap", "method": {"name": "HSE06, without phonons or spin–orbit coupling, but for the values that name the coupling", "program": "dft", "known_error": "In our tests on nine compounds of Cu with an early transition metal, HSE06 was usually too wide, by 0.3 eV on average, and in two such oxides of Ag it was within 0.25."}, "notes": ["The change that spin–orbit coupling makes to the gap is from HSE06 made self-consistent with it.", "The remaining notes are on the crystal's structure and ground state.", "r²SCAN puts Cu's and Ag's filled d levels too high, so such a compound's gap is typically 0.6 to 1.1 eV too narrow, and can close."], "values": {"band_gap_eV": 0.33, "gap_type": "direct", "valence_top_at": "Γ", "conduction_bottom_at": "Γ", "least_direct_gap_eV": 0.33, "band_gap_with_spin_orbit_eV": 0.32, "least_direct_gap_with_spin_orbit_eV": 0.32}, "structure": {"cell": {"a": 7.133, "b": 7.26, "c": 10.209}, "sites": [["Cu", "4e", 0, 0.25, 0.6242], ["Sc", "4a", 0, 0, 0], ["Ti", "4c", 0.25, 0.25, 0.25], ["S", "8h", 0, 0.015, 0.2517], ["S", "8i", 0.2489, 0.25, 0.0122]], "relaxed_in": "r²SCAN", "starting_structure": "a calculated one from the Alexandria database"}, "ground_state": {"method": "r²SCAN", "program": "dft", "energy_above_hull_meV_per_atom": 0, "band_gap_eV": 0.0, "magnetic_order": "none"}, "run_times": {"this_property": ["HSE06 single point with band energies, 8 runs (14 atoms): from 21 s (3×3×3 k-mesh, bands at 4 k-points) to 44 s (4×4×4 k-mesh, bands at 4 k-points) on 16 vCPUs (AMD EPYC), summing to 4.1 min.", "HSE06 single point, 3 runs (14 atoms): from 29 s (3×3×3 k-mesh) to 47 s (48 k-points) on 16 vCPUs (AMD EPYC), summing to 2.0 min.", "r²SCAN+SOC single point with band energies (14 atoms, 5×5×5 k-mesh, with a search for the band edges over many further k-points): 18 s on 16 vCPUs (AMD EPYC).", "HSE06+SOC single point with band energies, 2 runs (14 atoms, 48 k-points): 2.6 min (bands at 4 k-points) and 3.1 min (bands at 2 k-points) on 32 vCPUs (AMD EPYC).", "Together these used 4.8 vCPU-hours."]}}